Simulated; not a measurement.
{"material": "amorphous Ge₂₈Se₅₅.₄Te₁₆.₆", "family": "chalcogenide glasses", "design": {"Ge": 28, "As": 0, "Sb": 0, "Si": 0, "Ga": 0, "chalcogens": {"Se": 77, "Te": 23}}, "nominal_atomic_percent": {"Ge": 28, "Se": 55.44, "Te": 16.56}, "method": "A learned potential (a NEP fitted to r²SCAN-D3) cooled 16 melts of about 400 atoms from 1400 K at 0.5 K/ps in LAMMPS. The melts were cooled under 0.1 GPa, which was then released. The densities and neighbours are the potential's, at 300 K, over the 16 that stayed amorphous. The mean coordination counts an atom's neighbours, which lie within 1.18 times the sum of the covalent radii. The neighbours are counted in the same way. The rest are means over small cells, which the potential quenched faster. r²SCAN-D3 in the DFT code relaxed the atoms without spin, in a cell whose volume the potential had set, and HSE06 was run on the result. A gap lies between a cell's highest filled and lowest empty levels at Γ. The gap without tail states leaves about four orbitals per hundred atoms out of each band. The formation energy is from the elements' crystals, with no correction. The quench is many orders of magnitude faster than any real melt's, and the glass has no hydrogen or pores, so a deposited film may be denser or lighter. This composition may crystallise or unmix when it is really melted. In tests r²SCAN-D3 lowered the potential's resting cells by 20 to 75 meV/atom, so the potential's structures are approximate.", "check_against_measurements": {"summary": "This method's density was compared with 44 bulk chalcogenide glasses. It was 5% low on average and 12% low at worst, and a change between any two was off by 4.4% (root mean square). Between like glasses of one series it did no better than keeping the volume of an atom constant. The error follows the composition, for a reason that is unchecked. Ge–As–Se glasses with at most 25% Ge and at least 60% Se were 6 to 10% too light and GeS₂ 12%, while selenides with 33 to 40% Ge were within 2%, glasses with Ga within about 3%, and tellurides 0 to 5% too light. The number density is the same quantity over the known mean mass, so it has the same errors. No deposited film was compared, and nor was any gap, formation energy or coordination number.", "properties": {"density": {"bar": "met", "least_change_taken_as_resolved": "13%"}, "number density": {"bar": "met", "least_change_taken_as_resolved": "13%"}}}, "density_g_per_cm3": {"mean": 4.261, "standard_error": 0.013}, "atoms_per_nm3": {"mean": 30.099, "standard_error": 0.091}, "mean_coordination": {"mean": 2.581, "standard_error": 0.003}, "formation_energy_ev_per_atom": {"mean": -0.126, "standard_error": 0.003}, "r2scan_gap_ev": {"mean": 0.996, "standard_error": 0.061}, "r2scan_gap_without_tail_states_ev": {"mean": 1.479, "standard_error": 0.024}, "hse06_gap_ev": {"mean": 1.436, "standard_error": 0.063}, "hse06_gap_without_tail_states_ev": {"mean": 1.978, "standard_error": 0.031}, "each_glass_density_g_per_cm3": [4.211, 4.32, 4.267, 4.214, 4.28, 4.262, 4.321, 4.237, 4.236, 4.152, 4.316, 4.353, 4.236, 4.262, 4.284, 4.222], "neighbours": {"Ge": {"Ge": {"number": 0.021, "distance_angstrom": 2.551}, "Se": {"number": 3.521, "distance_angstrom": 2.395}, "Te": {"number": 0.436, "distance_angstrom": 2.63}}, "Se": {"Ge": {"number": 1.778, "distance_angstrom": 2.395}, "Se": {"number": 0.061, "distance_angstrom": 2.375}, "Te": {"number": 0.182, "distance_angstrom": 2.579}}, "Te": {"Ge": {"number": 0.738, "distance_angstrom": 2.63}, "Se": {"number": 0.608, "distance_angstrom": 2.579}, "Te": {"number": 0.749, "distance_angstrom": 2.802}}}, "small_cells": {"asked": 6, "relaxed": 6, "with_hse06": 6, "whose_relaxation_ended_early": 0, "with_crystalline_order": 0}, "run_times": ["a learned potential's quench at 0.5 K/ps in LAMMPS, 4 melts to a run, 4 runs (399 to 401 atoms): 6,117 to 7,399 s each on 4 vCPUs (AMD EPYC).", "a learned potential's quench of 6 small cells in LAMMPS (79 atoms): 353 s on 4 vCPUs (AMD EPYC).", "r²SCAN-D3 relaxation, 6 runs (78 to 79 atoms): 143 to 469 s each on 16 vCPUs (Intel Xeon).", "r²SCAN-D3 single point, 6 runs (78 to 79 atoms): 12 to 25 s each on 16 vCPUs (Intel Xeon).", "HSE06 single point, 6 runs (78 to 79 atoms): 40 to 121 s each on 16 vCPUs (Intel Xeon)."]}